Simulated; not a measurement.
{"subject": "Diffusion of one Ir adatom on monolayer MoS₂", "series": ["Adatoms on monolayer MoS₂, in which the adatom changes", "Ir adatoms on free-standing monolayers, in which the monolayer changes"], "substrate": "The cell has Mo₁₆S₃₂ and one adatom, in 12.69 × 12.69 Å at 60°, and is 18.6 Å high. The sheet is free-standing, with no atom held, and its unstrained r²SCAN+rVV10 lattice constant is 3.172 Å. The clean slab was relaxed in each semilocal method, also from one random shake, which found nothing lower by over 0.02 eV.", "method": {"r²SCAN+rVV10": "Plane-wave PAW in our DFT code, with a cutoff of 570 eV (the middle of a smooth one), 2 × 2 k-points centred on Γ, Gaussian smearing of 0.01 eV extrapolated to zero, and a dipole correction. Spin is collinear, with a free moment. Each site and saddle is converged to 0.03 eV/Å on DFT's own forces, and each saddle's DFT curvature along its path is negative or nearly zero, unless a doubt says otherwise. Forces had an SCF tolerance of 1e-6 eV an atom, which is looser than the default. Each energy had the default, and the program's search for lower electronic states.", "rev-vdW-DF2": "Converged in the same way at its own lattice constant (-0.1%), with a cutoff of 420 eV. Its points began at r²SCAN+rVV10's, and it had no search of its own for other sites or paths.", "PBEsol": "Converged in the same way at its own lattice constant (-1.0%), with a cutoff of 420 eV. Its points began at r²SCAN+rVV10's, and it had no search of its own for other sites or paths.", "HSE06+D3(BJ)": "Single points on r²SCAN+rVV10's structures, at 420 eV, with the search for lower electronic states. D3 has its published weights, under which its coefficients can jump along a path, so the barriers are HSE06's without it. Only each route's highest saddle was repeated.", "search": "The learned potential PET-MAD-S v1.6.0, corrected to this case's 84 r²SCAN+rVV10 points, proposed the structures. From 6 unlike places it found 5 sites and traced 4 paths between sites. Exchange with the surface's atoms isn't covered. Every energy here is DFT's, but which sites a saddle joins, and the stability of each point in other directions, rest on that corrected potential.", "left_out": "The energies have no zero-point or thermal part, and no spin–orbit coupling. The cell is neutral, and the surface has no defects but those named."}, "known_errors": ["Against 87 measured barriers on flat faces, mostly of metals, r²SCAN+rVV10's median error is 26% (0.08 eV), more often too high than too low, which misses our mark of 20%. Between cases that share an adatom or a substrate and differ by over 0.1 eV, it has the right order in 169 of 186 pairs, with a mean error of 47% of the mean difference. The measurements have errors too, and those of different laboratories sometimes differ severalfold. Only 9 of them aren't on metals (Ge(001), Si(001), TiO2(110), graphene), and there the median error is 31% (0.09 eV), or 26% in PBEsol.", "Against 26 measured adsorption energies of metal atoms, nearly all on metals, r²SCAN+rVV10's median error is 26% (0.53 eV; always guessing the measured median gives 15%), and it binds too strongly in 21. That misses our mark of 10%.", "A harder search from other starts, begun on another potential, was made for 10 random cases of this sort. It changed 1 of 8 barriers by over 0.03 eV (+0.03 eV), and 1 more had a value in only one of the searches. Rearranged structures are only met by chance, and it met one over 0.1 eV below the usual search's lowest in none of those cases. In one its lowest site was 0.4 eV (15%) higher.", "In 5 random cases on sheets, a wider cell changed barriers by a mean of 0.01 eV (2% of their mean size) and at most 0.02 eV, and adsorption energies by a mean of 0.03 eV (1% of their mean size) and at most 0.08 eV. In 1 case the larger cell gave no barrier."], "meanings": "An adsorption energy is from the clean slab and the free atom, and is negative where the atom binds. A barrier for hopping is the highest saddle on the lowest route that was found from the adatom's lowest site to a copy of it, less that site's energy. A structure counts as rearranged, and not as a site, if an atom of the slab has left its place, or if the adatom lies over 2 Å below where it would touch the slab from above (by covalent radii).", "energies_eV": {"barrier for hopping, in the easiest direction": {"r²SCAN+rVV10": 1.087, "rev-vdW-DF2": 1.058, "PBEsol": 1.165, "HSE06": 1.041}, "adsorption energy": {"r²SCAN+rVV10": -3.192, "rev-vdW-DF2": -3.451, "PBEsol": -4.089, "HSE06+D3(BJ)": -3.084}}, "agreement_between_methods": ["The barrier for hopping spans 0.124 eV among these 4 methods, or 11% of their mean size.", "The adsorption energy spans 1.005 eV among these 4 methods, or 29% of their mean size.", "They agree on the sign of each energy that more than one of them gives."], "second_code": "r²SCAN+rVV10 single points in VASP, on our DFT code's structures in that functional, at 600 eV and with its own PAW datasets, put the barrier for hopping in the easiest direction at 1.081 eV. That is -0.006 eV (-1%) from our DFT code's, and VASP's largest force on a free atom is 0.04 eV/Å.", "rates_per_second": {"about": "At 25, 100, 250 and 400 °C, for crossing one copy of that saddle from the site that its barrier counts from, by transition-state theory with no tunnelling or recrossing. The prefactors haven't been checked against measurements, and an error of 0.1 eV in a barrier changes a rate 49-fold at 25 °C and 5.6-fold at 400 °C.", "hopping, in the easiest direction": {"prefactor": "6.2e12, 7.8e12, 1.1e13, 1.4e13 (assumed to be kT/h, so these rates may be tenfold off or more)", "r²SCAN+rVV10": "2.6e-6, 1.6e-2, 3.7e2, 1.0e5", "rev-vdW-DF2": "8.1e-6, 4.0e-2, 7.0e2, 1.7e5", "PBEsol": "1.3e-7, 1.4e-3, 6.5e1, 2.7e4", "HSE06": "1.6e-5, 6.8e-2, 1.0e3, 2.3e5", "fastest_over_slowest": "1.2e2, 47, 16, 8.5"}}, "routes_in_r²SCAN+rVV10": {"barrier for hopping, in the easiest direction": "Routes of this height span the whole plane. On the corrected potential one of them has 2 moves, of 1.8 and 1.8 Å, and advances by (3.2, 0.0) Å."}, "sites_and_saddles_in_r²SCAN+rVV10": {"lowest site": {"place": "the site above Mo", "nearest_neighbours_A": "2 S at 2.21, 1 S at 2.23, 1 Mo at 2.68", "height_over_the_clean_slab's_outermost_atom_A": 1.14, "most_displaced_atom_of_the_slab": "S, by 0.17 Å", "adatom's_Bader_charge_e": 0.2, "adatom's_Hirshfeld_moment_muB": 0.57, "cell's_moment_muB": 1.0, "highest_filled_and_lowest_empty_level_at_the_sampled_k_points_from_the_vacuum_eV": {"r²SCAN+rVV10": [-5.36, -5.04], "HSE06+D3(BJ)": [-5.58, -4.64]}, "atoms_around_the_adatom_A": "Ir 0.00 0.00 0.00; S -0.08 -1.95 -1.05; S 1.65 1.04 -1.05; S -1.72 0.99 -1.02; Mo -0.02 0.01 -2.68; S 3.12 -1.80 -1.13; S -0.04 3.71 -1.14; S -3.23 -1.82 -1.14; Mo 1.54 -2.73 -2.68; Mo 3.13 0.03 -2.68; Mo -1.66 -2.73 -2.70; Mo 1.54 2.80 -2.70; Mo -1.61 2.79 -2.69; Mo -3.22 0.00 -2.69"}, "saddle of the hop": {"energy_over_the_lowest_site_eV": 1.087, "place": "a hexagon's centre", "nearest_neighbours_A": "1 S at 2.23, 1 S at 2.24, 1 S at 2.36", "height_over_the_clean_slab's_outermost_atom_A": 1.4, "most_displaced_atom_of_the_slab": "S, by 0.09 Å", "adatom's_Bader_charge_e": 0.23, "adatom's_Hirshfeld_moment_muB": 0.64, "cell's_moment_muB": 1.0, "highest_filled_and_lowest_empty_level_at_the_sampled_k_points_from_the_vacuum_eV": {"r²SCAN+rVV10": [-5.18, -4.72], "HSE06+D3(BJ)": [-5.33, -4.27]}, "adatom's_rough_share_of_the_motion_along_the_path": 0.44, "atoms_around_the_adatom_A": "Ir 0.00 0.00 0.00; S 0.19 1.76 -1.36; S -1.42 -1.06 -1.37; S 1.66 -0.98 -1.36; Mo -1.44 0.82 -2.95; Mo 1.74 0.83 -2.96; Mo 0.14 -1.96 -2.97; S -3.01 1.72 -1.38; S 3.32 1.74 -1.40; S 0.14 -3.78 -1.40"}, "other site 1": {"energy_over_the_lowest_site_eV": 0.565, "nearest_neighbours_A": "1 S at 2.10, 2 S at 2.28, 2 Mo at 2.71", "height_over_the_clean_slab's_outermost_atom_A": 0.56, "most_displaced_atom_of_the_slab": "S, by 1.12 Å, with its neighbours 1 Ir at 2.10, 1 Mo at 2.56 Å", "adatom's_Bader_charge_e": 0.02, "adatom's_Hirshfeld_moment_muB": 0.25, "cell's_moment_muB": 1.0, "highest_filled_and_lowest_empty_level_at_the_sampled_k_points_from_the_vacuum_eV": {"r²SCAN+rVV10": [-5.44, -5.04]}, "atoms_around_the_adatom_A": "Ir 0.00 0.00 0.00; S 1.80 -1.04 0.31; S -2.10 -0.75 -0.49; S -0.40 2.20 -0.49; Mo 1.13 1.26 -2.11; Mo -0.53 -1.61 -2.11; Mo -1.97 1.14 -2.10; S -0.45 -3.46 -0.58; S 2.77 2.12 -0.58; S 1.17 -0.68 -3.46; Mo 2.80 -1.62 -1.97; S -3.58 2.07 -0.59"}, "other site 2": {"energy_over_the_lowest_site_eV": 1.083, "place": "a hexagon's centre", "nearest_neighbours_A": "1 S at 2.25, 2 S at 2.30", "height_over_the_clean_slab's_outermost_atom_A": 1.43, "most_displaced_atom_of_the_slab": "S, by 0.06 Å", "adatom's_Bader_charge_e": 0.22, "adatom's_Hirshfeld_moment_muB": 0.65, "cell's_moment_muB": 1.0, "highest_filled_and_lowest_empty_level_at_the_sampled_k_points_from_the_vacuum_eV": {"r²SCAN+rVV10": [-5.15, -4.66]}, "atoms_around_the_adatom_A": "Ir 0.00 0.00 0.00; S 0.00 1.77 -1.40; S -1.53 -0.99 -1.41; S 1.53 -0.99 -1.41; Mo -1.59 0.85 -3.00; Mo 1.59 0.85 -3.00; Mo 0.00 -1.93 -3.02; S -3.16 1.75 -1.43; S 3.16 1.75 -1.43; S 0.00 -3.75 -1.44"}}, "clean_surface": {"band_edges_on_a_Γ_centred_3x3_mesh_from_the_vacuum_eV": {"r²SCAN+rVV10": [-6.16, -4.39], "HSE06+D3(BJ)": [-6.38, -4.23]}, "the_same_at_the_k_points_of_the_adatom's_runs,_which_can_miss_the_edges": {"r²SCAN+rVV10": [-6.16, -4.2], "HSE06+D3(BJ)": [-6.42, -4.01]}}, "free_atom": {"moment_muB": {"r²SCAN+rVV10": 3.0, "rev-vdW-DF2": 3.0, "PBEsol": 3.0, "HSE06+D3(BJ)": 3.0}}, "run_times": ["r²SCAN+rVV10 scan of a sheet's lattice constant in our DFT code (3 atoms): 13 s on 8 vCPUs (AMD EPYC).", "r²SCAN+rVV10 relaxation of a clean slab in our DFT code (48 atoms): 111 s on 16 vCPUs (AMD EPYC).", "search for sites and paths on the learned potential PET-MAD-S v1.6.0 (49 atoms): 65 s on 8 vCPUs (Intel Xeon).", "r²SCAN+rVV10 single points that steer the search in our DFT code, 6 runs (49 atoms): 75 to 271 s each on 16 vCPUs (AMD EPYC, AMD EPYC 9755, Intel Xeon, Intel Xeon 6975P-C).", "search for sites and paths on the learned potential PET-MAD-S v1.6.0, corrected to the DFT points so far, 6 runs (49 atoms): 133 to 286 s each on 8 vCPUs (AMD EPYC).", "r²SCAN+rVV10 points that settle a minimum, and its search for lower states, in our DFT code, 4 runs (49 atoms): 1,003 to 1,984 s each on 16 vCPUs (Intel Xeon, Intel Xeon 6975P-C).", "r²SCAN+rVV10 points that settle a saddle, and its search for lower states, in our DFT code, 4 runs (49 atoms): 587 to 1,745 s each on 16 vCPUs (AMD EPYC, Intel Xeon, Intel Xeon 6975P-C).", "r²SCAN+rVV10 single point of a clean slab, with the search for lower states, in our DFT code (48 atoms): 135 s on 16 vCPUs (AMD EPYC).", "r²SCAN+rVV10 states of a free atom in our DFT code (1 atoms): 242 s on 8 vCPUs (AMD EPYC).", "r²SCAN+rVV10 single point of a clean slab, for its band edges, in our DFT code (48 atoms): 6 s on one H200.", "rev-vdW-DF2 scan of a sheet's lattice constant in our DFT code (3 atoms): 16 s on 8 vCPUs (AMD EPYC).", "rev-vdW-DF2 relaxation of a clean slab in our DFT code, 2 runs (48 atoms): 12 to 43 s each on 16 vCPUs (AMD EPYC).", "rev-vdW-DF2 single point of a clean slab, with the search for lower states, in our DFT code (48 atoms): 37 s on 16 vCPUs (AMD EPYC).", "rev-vdW-DF2 states of a free atom in our DFT code (1 atoms): 164 s on 8 vCPUs (AMD EPYC).", "rev-vdW-DF2 points that settle a minimum, and its search for lower states, in our DFT code (49 atoms): 345 s on 16 vCPUs (Intel Xeon 6975P-C).", "rev-vdW-DF2 points that settle a saddle, and its search for lower states, in our DFT code, 2 runs (49 atoms): 338 to 438 s each on 16 vCPUs (Intel Xeon).", "PBEsol scan of a sheet's lattice constant in our DFT code (3 atoms): 12 s on 8 vCPUs (AMD EPYC).", "PBEsol relaxation of a clean slab in our DFT code, 2 runs (48 atoms): 7 to 41 s each on 16 vCPUs (AMD EPYC).", "PBEsol single point of a clean slab, with the search for lower states, in our DFT code (48 atoms): 29 s on 16 vCPUs (AMD EPYC).", "PBEsol states of a free atom in our DFT code (1 atoms): 30 s on 8 vCPUs (AMD EPYC).", "PBEsol points that settle a minimum, and its search for lower states, in our DFT code (49 atoms): 286 s on 16 vCPUs (AMD EPYC 9755).", "PBEsol points that settle a saddle, and its search for lower states, in our DFT code, 2 runs (49 atoms): 200 to 296 s each on 16 vCPUs (Intel Xeon, Intel Xeon 6975P-C).", "HSE06+D3(BJ) single point of a clean slab, with the search for lower states, in our DFT code (48 atoms): 26 s on one H100.", "HSE06+D3(BJ) states of a free atom in our DFT code (1 atoms): 198 s on 8 vCPUs (AMD EPYC).", "HSE06+D3(BJ) single point of a clean slab, for its band edges, in our DFT code (48 atoms): 9 s on one H100.", "HSE06+D3(BJ) single points, with the search for lower states, in our DFT code (49 atoms): 1,523 s on 32 vCPUs (AMD EPYC)."]}